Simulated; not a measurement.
{"formula": "CoGa2O4", "space_group": "P4_122", "property": "band gap", "method": {"name": "HSE06, without phonons or spin–orbit coupling", "program": "dft", "known_error": "In our tests on 44 magnetic insulators of 3d metals, HSE06 missed the measured gap, mostly an edge of absorption, by 0.7 eV on average, and was usually too wide."}, "notes": ["Whether the gap is direct is judged in the zone of the magnetic cell, which is twice as large as the crystal's primitive cell and folds its bands.", "Excitations within a partly filled d shell can absorb light far below this gap.", "The remaining notes are on the crystal's structure and ground state.", "r²SCAN+U can choose the wrong magnetic order, or give one to a crystal that really has none."], "structure": {"cell": {"a": 5.898, "c": 8.257}, "sites": [["Co", "4a", 0, 0.2418, 0], ["Ga", "4b", 0.5, 0.2431, 0], ["Ga", "4c", 0.2567, 0.2567, 0.375], ["O", "8d", 0.0084, 0.2631, 0.748], ["O", "8d", 0.2619, 0.4858, 0.9895]], "relaxed_in": "r²SCAN+U (U = 2.3 eV on Co)", "starting_structure": "a calculated one from the Open Quantum Materials Database"}, "values": {"band_gap_eV": 2.85, "gap_type": "direct", "least_direct_gap_eV": 2.85, "sizes_of_the_largest_moments_within_atomic_spheres_μB": {"Co": 2.61}}, "measured": ["Measured on CoGa2O4 (spinel, Fd-3m): optical gap 3.55 eV (single crystal, pseudo-direct, optical absorption).", "Measured on CoGa2O4 (spinel, Fd-3m): optical gap 3.55 eV (single crystal, ellipsometry).", "Measured on CoGa2O4 (Fd-3m): optical gap 3.55 eV (single crystal, melt-grown bulk, ellipsometry)."], "ground_state": {"method": "r²SCAN+U", "program": "dft", "energy_above_hull_meV_per_atom": 14, "band_gap_eV": 2.07, "magnetic_order": "antiferromagnetic"}, "notes_on_the_results": {"notes": ["The remaining notes are on the crystal's structure and ground state.", "The crystal lies 14 meV per atom above another structure of this formula, one from the Materials Project in space group Fd-3m."]}, "run_times": {"this_property": ["HSE06 single point with band energies (56 atoms, 8 k-points, bands at 4 k-points, spin-polarised): 1.7 min on 32 vCPUs (AMD EPYC)."]}}